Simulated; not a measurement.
{"formula": "YScNiCu", "space_group": "Amm2", "property": "Bader charges", "method": {"name": "r²SCAN, with Bader's analysis of the density", "program": "our DFT code", "known_error": "In our tests on over 100 crystals, our DFT code's and VASP's mean charges of an element differed by 0.01 e in the median, and by about 0.3 e at most, in perchlorates, where our DFT code's match a calculation with all the electrons."}, "notes": ["A Bader charge is not an oxidation state: in a salt it's usually smaller, and in an alloy it also counts how the atoms share the space.", "Our own script averages the atoms' charges, and gives any maximum of the density on a bond between two like atoms of a non-metal or metalloid to those atoms.", "Electrons between the atoms, as in an electride, count as an atom's unless the density has a maximum there."], "structure": {"cell": {"a": 4.284, "b": 3.581, "c": 9.829}, "sites": [["Y", "2a", 0, 0, 0], ["Sc", "2b", 0.5, 0, 0.2802], ["Ni", "2a", 0, 0, 0.719], ["Cu", "2b", 0.5, 0, 0.5761]], "relaxed_in": "r²SCAN", "starting_structure": "a calculated one from the Alexandria database"}, "values": {"mean_charges_e": {"Y": 1.49, "Sc": 1.46, "Ni": -1.53, "Cu": -1.42}, "mean_basin_volumes_Å3": {"Y": 16.4, "Sc": 12.8, "Ni": 23.4, "Cu": 22.8}}, "ground_state": {"method": "r²SCAN", "program": "our DFT code", "energy_above_hull_meV_per_atom": 56, "magnetic_order": "none"}, "run_times": {"this_property": ["Our DFT code, r²SCAN single point with Bader charges (4 atoms, 3,000 k-points): 58 s on 4 vCPUs (AMD EPYC)."]}}